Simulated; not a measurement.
{"material": "amorphous SiO₂/largely crystalline HfO₂ with an oxide layer of 75% U and 25% Yb", "family": "dipole layers between amorphous silica and largely crystalline hafnia", "design": {"dopant": "U", "codopant": "Yb", "share": 25}, "added_cations_1e14_per_cm2": {"U": 5.44, "Yb": 1.81}, "method": "Learned potentials made this structure. NEP89 quenched the two films, and PET-MAD relaxed them, and then, with every mass set to 25 u, melted the middle of the stack at 5000 K, held it at 3200 K for 4.5 ps, cooled it to 1400 K in 9 ps and then to 100 K, and relaxed it. r²SCAN in VASP at 420 eV (PAW, Γ point, dipole correction) then relaxed it for up to 12 steps, towards 0.12 eV/Å. Atoms tagged 0 stayed where the potentials put them, and those tagged 2 moved as one body. A threshold shift is the vacuum step of a blank, which is the same stack with a layer of HfO₂, less this stack's. The learned potential is poor for open 4f shells, so it melted Lu in place of Yb, and only the DFT relaxation tells the two apart. There Yb is trivalent, with its 4f electrons held in the core, so their levels are left out of the gap. Our DFT code has no PAW file of Eu, Gd or Yb with 4f in the core, so VASP calculated these cells. The undoped ones are our DFT code's.", "check_against_measurements": "This method missed its check: for six elements, differences between mean shifts were 0.32 V off, where 0.25 was allowed and predicting no change gives 0.44. That supports a large change's direction, and not its size. The other quantities are unchecked. No measured shift was compared for U. No measured shift was compared for Yb.", "limits": "There is no silicon channel, gate metal or fixed charge, and the layer was put at the interface by hand. The potentials have no explicit long-range electrostatics. PET-MAD's energies favour large dipoles more than r²SCAN's do, so it probably exaggerates differences between layers. The slab's free faces can set its gap. The melt's height is fixed by an assumed volume for each oxide, which the added thickness mostly repeats.", "note": "This is one small glass. Its step scatters from glass to glass by 0.6 to 1.2 V, depending on the layer, so only the mean of many is a prediction. A state's shares are of its weight inside VASP's PAW spheres, and another division would give other shares.", "zero_of_the_shifts": "The blank only adds HfO₂ to HfO₂, which should shift nothing, yet its vacuum step lies 0.26 ± 0.05 V from that of the stack with no layer, for an unknown cause. So the zero of these shifts is unsure by about that much, and those from the blank were mostly more negative than the measured ones. This layer's mean shift is negative from the blank and positive from the stack with no layer, so the calculation doesn't show which way it moves a threshold.", "threshold_shift_of_all_cells_V": {"mean": -0.079, "standard_error": 0.065, "cells": 127, "mean_from_the_stack_with_no_layer": 0.186}, "r2SCAN": {"vacuum_step_hafnia_less_silica_eV": -1.738, "slab_gap_eV": 1.263, "highest_filled_state_shares": {"O": 0.92, "Si": 0.0, "Hf": 0.08, "Yb": 0.0, "U": 0.0}, "lowest_empty_state_shares": {"O": 0.01, "Si": 0.0, "Hf": 0.0, "Yb": 0.0, "U": 0.99}, "threshold_shift_V": 0.078, "largest_force_left_eV_per_angstrom": 0.138, "dopants": {"U": {"effective_coordination_number": 5.02, "oxygen_bond_angstrom": 2.06, "share_of_its_oxygens_on_Si": 0.18, "share_of_its_oxygens_on_Hf": 0.71}, "Yb": {"effective_coordination_number": 4.6, "oxygen_bond_angstrom": 2.16, "share_of_its_oxygens_on_Si": 0.7, "share_of_its_oxygens_on_Hf": 0.3}}, "Si_O_Si_bridges": 42, "oxygens_on_one_Si": 12, "O_O_bonds": 0}, "structure_from_the_learned_potentials": {"cell_angstrom": [10.5, 10.5, 30.0], "elements": "O O O O O O Si O O O O Si O Si O O O O O O Si Si O O O Si O O Si Si O O Si O O O Si Si O O O Si O Si O Si O O O O O Si Si Si O O Si Si O Si O Si O Si O O O Si O O O Si O Hf Hf O O Hf O Hf Hf O O Hf O O Hf O O O O O Hf Hf Hf O O O O O O Hf O Hf O O O Hf O Hf O Hf Hf Hf O O Hf O O O O O O Hf O O O O O O O O Hf O O O Hf Hf O O Hf Hf O O O Yb O U O O U O O U O O O O O O O O O O O Yb O U O O U O U", "tags": "01110010100100101010101110010100001011001011010001100111001001001101110112221122112222222111111122212222122211122111112121111222112112212122211111111111111111111111111111111", "positions_angstrom": [[5.513, 0.102, 5.385], [9.406, 0.913, 9.726], [8.196, 4.609, 10.933], [6.714, 6.272, 9.292], [1.048, 9.253, 6.149], [4.401, 6.578, 8.273], [4.371, 3.556, 9.503], [0.268, 1.223, 5.344], [7.769, 0.648, 16.645], [9.171, 1.807, 7.33], [7.974, 6.078, 5.216], [5.89, 1.211, 11.015], [6.774, 4.021, 6.194], [9.333, 6.546, 7.958], [6.847, 8.758, 15.642], [2.059, 8.61, 8.462], [8.605, 9.981, 11.851], [5.366, 3.629, 8.276], [9.305, 6.575, 9.558], [2.837, 3.448, 8.836], [5.538, 7.401, 9.078], [8.251, 4.642, 5.994], [4.317, 4.699, 10.65], [7.661, 7.159, 11.521], [7.347, 1.714, 11.51], [6.03, 10.327, 8.399], [4.247, 4.987, 6.231], [6.31, 0.075, 9.93], [10.263, 1.562, 8.483], [1.871, 8.54, 10.088], [8.074, 7.434, 7.403], [4.642, 2.486, 5.977], [9.298, 1.867, 5.71], [9.106, 3.44, 5.273], [0.475, 8.846, 10.753], [2.879, 0.58, 5.884], [6.809, 9.824, 16.812], [1.696, 5.884, 11.517], [4.71, 0.629, 7.859], [7.489, 8.835, 5.289], [5.032, 2.335, 10.277], [4.408, 0.924, 6.269], [2.262, 6.973, 10.468], [3.097, 0.491, 11.504], [7.22, 0.104, 7.346], [4.309, 4.932, 12.271], [5.75, 8.758, 8.162], [9.016, 5.047, 7.384], [2.831, 7.26, 6.328], [2.352, 1.79, 10.787], [2.96, 9.662, 10.606], [1.318, 0.357, 6.264], [1.547, 7.996, 7.055], [1.747, 3.057, 9.964], [0.249, 6.19, 12.114], [1.403, 4.308, 10.966], [7.268, 7.373, 5.97], [4.265, 6.544, 6.651], [0.016, 9.612, 13.916], [5.257, 3.793, 6.663], [1.049, 0.831, 7.801], [6.068, 7.433, 11.937], [5.643, 7.14, 6.009], [7.098, 10.354, 5.734], [5.473, 6.028, 12.56], [5.233, 7.844, 10.606], [0.276, 7.023, 7.338], [8.84, 0.936, 11.296], [9.342, 9.138, 17.022], [0.352, 2.891, 9.195], [8.124, 0.929, 5.072], [7.952, 6.033, 10.323], [4.013, 0.759, 19.363], [0.362, 2.052, 24.497], [0.362, 7.306, 24.495], [5.615, 3.205, 24.919], [2.834, 9.563, 18.045], [1.609, 8.925, 19.585], [9.116, 8.456, 24.92], [9.113, 9.891, 23.392], [8.59, 7.601, 18.352], [9.586, 9.596, 21.313], [2.107, 8.454, 24.922], [7.362, 7.308, 24.5], [7.362, 0.802, 22.911], [3.861, 0.802, 22.909], [2.112, 4.64, 23.399], [5.612, 8.456, 24.928], [9.112, 6.014, 24.869], [8.152, 7.451, 20.387], [5.292, 10.365, 17.126], [5.849, 10.308, 21.21], [9.918, 0.548, 17.201], [0.013, 8.255, 15.615], [6.994, 1.734, 21.005], [1.713, 2.898, 14.047], [7.366, 3.528, 23.104], [3.862, 6.053, 22.914], [0.365, 6.045, 22.916], [2.332, 7.069, 18.665], [0.364, 3.519, 23.106], [3.862, 7.304, 24.5], [5.609, 0.764, 24.866], [2.111, 9.889, 23.39], [7.234, 3.519, 19.688], [0.362, 8.769, 23.097], [2.115, 6.012, 24.87], [5.614, 4.645, 23.394], [1.685, 2.273, 20.816], [5.363, 9.855, 19.352], [9.213, 2.136, 18.212], [5.612, 9.893, 23.396], [9.116, 4.643, 23.398], [7.411, 5.506, 20.394], [4.071, 5.618, 15.309], [9.213, 5.318, 21.291], [3.494, 1.584, 21.014], [5.528, 5.409, 21.145], [2.11, 3.201, 24.927], [5.244, 2.568, 21.279], [3.862, 3.527, 23.109], [2.098, 10.172, 21.183], [10.397, 7.815, 19.325], [0.128, 0.998, 20.825], [1.051, 10.204, 16.118], [9.111, 0.762, 24.864], [3.863, 8.776, 23.111], [0.362, 0.795, 22.912], [10.052, 1.67, 15.432], [4.465, 8.038, 20.06], [7.361, 6.054, 22.916], [4.191, 5.42, 18.541], [8.701, 5.588, 15.322], [9.112, 3.204, 24.924], [5.61, 6.014, 24.868], [8.989, 1.976, 21.105], [7.362, 2.058, 24.493], [10.031, 7.371, 21.262], [7.361, 8.776, 23.109], [2.111, 0.759, 24.862], [3.861, 2.054, 24.495], [5.554, 7.425, 14.885], [7.568, 5.926, 18.45], [2.539, 4.891, 21.1], [9.434, 7.249, 14.282], [9.813, 4.077, 12.126], [4.481, 3.633, 13.21], [3.608, 6.324, 20.567], [2.404, 4.168, 16.609], [6.842, 6.035, 15.062], [3.111, 6.146, 17.039], [9.383, 4.342, 14.058], [2.876, 5.638, 12.611], [3.601, 3.264, 15.175], [4.464, 7.785, 16.687], [9.919, 1.848, 12.189], [3.928, 9.214, 14.554], [5.142, 3.054, 16.332], [4.669, 0.632, 11.953], [5.984, 8.403, 13.165], [3.085, 1.26, 15.469], [6.734, 1.09, 19.082], [1.694, 7.516, 21.071], [9.7, 6.644, 16.783], [7.038, 9.022, 18.268], [9.656, 8.271, 12.28], [2.215, 0.339, 12.873], [7.292, 2.636, 17.766], [7.955, 3.854, 16.511], [1.905, 7.616, 15.938], [0.785, 1.064, 14.08], [0.404, 0.065, 18.97], [3.31, 9.658, 16.212]]}, "structure_after_r2SCAN": {"cell_angstrom": [10.5, 10.5, 30.0], "elements": "O O O O O O Si O O O O Si O Si O O O O O O Si Si O O O Si O O Si Si O O Si O O O Si Si O O O Si O Si O Si O O O O O Si Si Si O O Si Si O Si O Si O Si O O O Si O O O Si O Hf Hf O O Hf O Hf Hf O O Hf O O Hf O O O O O Hf Hf Hf O O O O O O Hf O Hf O O O Hf O Hf O Hf Hf Hf O O Hf O O O O O O Hf O O O O O O O O Hf O O O Hf Hf O O Hf Hf O O O Yb O U O O U O O U O O O O O O O O O O O Yb O U O O U O U", "tags": "01110010100100101010101110010100001011001011010001100111001001001101110112221122112222222111111122212222122211122111112121111222112112212122211111111111111111111111111111111", "positions_angstrom": [[5.513, 0.102, 5.385], [9.406, 0.969, 9.758], [8.237, 4.694, 11.044], [6.706, 6.278, 9.333], [1.048, 9.253, 6.149], [4.401, 6.578, 8.273], [4.362, 3.562, 9.492], [0.268, 1.223, 5.344], [7.48, 1.124, 16.604], [9.171, 1.807, 7.33], [7.974, 6.078, 5.216], [5.862, 1.228, 11.025], [6.774, 4.021, 6.194], [9.333, 6.546, 7.958], [6.58, 9.154, 15.694], [2.059, 8.61, 8.462], [8.586, 10.028, 11.83], [5.366, 3.629, 8.276], [9.297, 6.595, 9.565], [2.837, 3.448, 8.836], [5.531, 7.408, 9.08], [8.251, 4.642, 5.994], [4.262, 4.709, 10.635], [7.652, 7.254, 11.535], [7.314, 1.743, 11.534], [6.03, 10.327, 8.399], [4.247, 4.987, 6.231], [6.291, 0.104, 9.934], [10.263, 1.562, 8.483], [1.86, 8.576, 10.079], [8.074, 7.434, 7.403], [4.642, 2.486, 5.977], [9.298, 1.867, 5.71], [9.106, 3.44, 5.273], [0.457, 8.889, 10.734], [2.879, 0.58, 5.884], [6.531, 10.294, 16.801], [1.687, 5.925, 11.523], [4.71, 0.629, 7.859], [7.489, 8.835, 5.289], [5.021, 2.37, 10.306], [4.408, 0.924, 6.269], [2.236, 7.012, 10.474], [3.057, 0.541, 11.507], [7.22, 0.104, 7.346], [4.318, 4.992, 12.229], [5.75, 8.758, 8.162], [9.016, 5.047, 7.384], [2.831, 7.26, 6.328], [2.317, 1.839, 10.798], [2.926, 9.703, 10.627], [1.318, 0.357, 6.264], [1.547, 7.996, 7.055], [1.724, 3.104, 9.958], [0.265, 6.238, 12.192], [1.383, 4.364, 10.962], [7.268, 7.373, 5.97], [4.265, 6.544, 6.651], [-0.057, 9.838, 13.893], [5.257, 3.793, 6.663], [1.049, 0.831, 7.801], [6.037, 7.464, 11.939], [5.643, 7.14, 6.009], [7.098, 10.354, 5.734], [5.548, 5.996, 12.464], [5.209, 7.87, 10.603], [0.276, 7.023, 7.338], [8.804, 0.997, 11.303], [9.038, 9.608, 16.942], [0.349, 2.912, 9.169], [8.124, 0.929, 5.072], [7.952, 6.082, 10.36], [3.634, 1.356, 19.278], [-0.06, 2.767, 24.43], [-0.059, 8.022, 24.428], [5.193, 3.92, 24.851], [2.667, 9.986, 18.059], [1.337, 9.535, 19.549], [8.694, 9.171, 24.852], [8.691, 10.606, 23.324], [8.282, 8.16, 18.328], [9.183, 10.23, 21.239], [1.686, 9.169, 24.854], [6.94, 8.023, 24.433], [6.94, 1.517, 22.843], [3.44, 1.517, 22.841], [1.691, 5.356, 23.331], [5.191, 9.171, 24.86], [8.691, 6.729, 24.801], [7.821, 8.05, 20.34], [4.99, 10.82, 17.059], [5.427, 10.966, 21.139], [9.639, 1.001, 17.125], [-0.228, 8.604, 15.648], [6.574, 2.359, 20.954], [1.549, 3.181, 13.93], [6.944, 4.244, 23.036], [3.441, 6.768, 22.846], [-0.056, 6.76, 22.848], [2.006, 7.535, 18.658], [-0.058, 4.234, 23.039], [3.44, 8.019, 24.432], [5.188, 1.479, 24.798], [1.69, 10.604, 23.323], [6.892, 4.095, 19.59], [-0.06, 9.484, 23.03], [1.693, 6.727, 24.802], [5.192, 5.36, 23.327], [1.287, 2.889, 20.661], [4.948, 10.428, 19.295], [8.896, 2.555, 18.156], [5.19, 10.608, 23.328], [8.694, 5.358, 23.33], [7.05, 6.111, 20.347], [3.866, 5.985, 15.363], [8.801, 5.913, 21.254], [3.095, 2.212, 20.907], [5.13, 6.057, 21.09], [1.689, 3.916, 24.859], [4.825, 3.215, 21.164], [3.441, 4.242, 23.042], [1.691, 10.824, 21.129], [10.1, 8.428, 19.306], [-0.26, 1.612, 20.725], [0.838, 10.488, 16.138], [8.69, 1.477, 24.796], [3.442, 9.491, 23.043], [-0.06, 1.51, 22.844], [9.944, 1.962, 15.342], [4.029, 8.691, 20.046], [6.94, 6.77, 22.848], [3.815, 5.834, 18.569], [8.504, 5.952, 15.359], [8.691, 3.919, 24.856], [5.189, 6.729, 24.801], [8.575, 2.535, 20.996], [6.941, 2.773, 24.426], [9.649, 8.078, 21.225], [6.94, 9.491, 23.042], [1.689, 1.474, 24.795], [3.44, 2.769, 24.427], [5.348, 7.767, 14.96], [7.181, 6.549, 18.425], [2.073, 5.529, 21.106], [9.308, 7.529, 14.297], [9.802, 4.2, 12.308], [4.413, 3.739, 13.271], [3.208, 6.935, 20.569], [2.192, 4.461, 16.521], [6.657, 6.402, 15.1], [2.808, 6.533, 17.061], [9.162, 4.639, 14.161], [2.894, 5.707, 12.611], [3.35, 3.631, 15.109], [4.196, 8.149, 16.758], [9.866, 1.913, 12.255], [3.793, 9.458, 14.562], [4.886, 3.381, 16.277], [4.628, 0.667, 11.964], [5.805, 8.443, 13.15], [2.819, 1.543, 15.374], [6.342, 1.659, 19.02], [1.382, 8.161, 21.064], [9.426, 7.097, 16.834], [6.74, 9.596, 18.3], [9.633, 8.334, 12.241], [2.149, 0.446, 12.879], [6.969, 3.099, 17.736], [7.75, 4.37, 16.62], [1.667, 7.932, 15.914], [0.72, 1.249, 14.038], [0.125, 0.595, 18.897], [3.083, 10.016, 16.18]]}, "run_times": ["melt and quench of 2 cells with the learned potential PET-MAD, 64 runs (173 atoms): 2,969 to 5,810 s each on 4 vCPUs (AMD EPYC, Intel Xeon).", "r²SCAN relaxation in VASP, 127 runs (173 atoms): 1,730 to 6,597 s each on 16 vCPUs (AMD EPYC, Intel Xeon).", "HSE06 single point in VASP, 4 runs (173 atoms): 1,782 to 3,195 s each on 16 vCPUs (AMD EPYC, Intel Xeon).", "r²SCAN relaxation in VASP, with no result as it passed its time limit: 24,004 s on 16 vCPUs (Intel Xeon)."]}